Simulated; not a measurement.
{"formula": "Ni2NbGa", "space_group": "Fm-3m", "property": "relaxed structure and ground state", "method": {"name": "r²SCAN-L", "program": "VASP 6.6.1", "in_general": "The crystal is relaxed with density functional theory in VASP, a plane-wave PAW code, using r²SCAN-L, a meta-GGA functional that takes the density's Laplacian in place of the orbitals' kinetic energy, with spin. DFT starts from a learned potential's guess (PET-MAD or PET-OMat) where that lies near the starting structure, and from the starting structure too where the guess goes far. A few collinear magnetic orders are tried wherever a moment survives, and the relaxation keeps the starting symmetry unless such an order lowers it. All this is at 0 K, for perfectly ordered crystals, without zero-point energy, spin–orbit coupling, a Hubbard U or long-range dispersion forces. VASP gives the energies, forces and stresses, and our own optimiser moves the atoms and the cell, with the stress corrected for the finite cutoff. With moments it converges badly in VASP at these settings. In our tests on 16 small magnets a tenth of its runs failed, and only four crystals had a result after four or more hours on 16 CPUs. Four elements that it doesn't take here converged in it to energies that seem too low by over 0.1 eV per atom, and a compound could do the same.", "caveats": ["In our tests this functional took one or more elements, which it isn't run on, to energies that seem too low by over 0.1 eV per atom. A compound could do the same."]}, "structure": {"cell": {"a": 5.963}, "sites": [["Ni", "8c", 0.25, 0.25, 0.25], ["Nb", "4a", 0, 0, 0], ["Ga", "4b", 0.5, 0.5, 0.5]], "relaxed_in": "r²SCAN-L", "starting_structure": "a calculated one from the Materials Project", "before_relaxation": {"space_group": "Fm-3m", "cell": {"a": 5.947}, "sites": [["Ni", "8c", 0.25, 0.25, 0.25], ["Nb", "4a", 0, 0, 0], ["Ga", "4b", 0.5, 0.5, 0.5]]}}, "values": {"volume_Å3_per_atom": 13.25, "density_g_per_cm3": 8.77, "formation_energy_eV_per_atom": -0.323, "band_gap_eV": 0.0, "magnetic_order": "none"}, "notes_on_the_results": {"notes": ["Relaxed Ni₂NbGa: space group Fm-3m, 4 atoms in the primitive cell, 13.25 Å³ per atom, 8.77 g/cm³", "Neighbours: Ni has 4 Ga at 2.58 Å, 4 Nb at 2.58 Å and 6 Ni at 2.98 Å. Nb has 8 Ni at 2.58 Å and 6 Ga at 2.98 Å. Ga has 8 Ni at 2.58 Å and 6 Nb at 2.98 Å.", "Formation energy: −0.323 eV per atom, from ferromagnetic fcc Ni (space group Fm-3m), bcc Nb (space group Im-3m) and α-Ga (space group Cmce).", "Magnetism: no moments. No lower state came from starting with parallel or opposed spins.", "Band gap (r²SCAN-L): none, so it is a metal. The density of states at the Fermi level, averaged over about 0.1 eV, is 0.56 per eV per atom."]}, "run_times": {"this_calculation": ["VASP, r²SCAN-L single point, 11 runs (light settings): from 57 s (4 atoms, 8×8×8 k-mesh) to 25 min (4 atoms, 432 k-points, spin-polarised) on 4 vCPUs (AMD EPYC), summing to 61 min.", "The learned potential PET-OMat, finite-difference Hessian to precondition DFT's relaxation, 2 runs (4 atoms): 8 s each on 4 vCPUs (Intel Xeon).", "VASP, r²SCAN-L relaxation (4 atoms, 7×7×7 k-mesh, 3 steps): 3.9 min on 4 vCPUs (AMD EPYC).", "VASP, r²SCAN-L relaxation (4 atoms, 13×13×13 k-mesh, 3 steps): 4.6 min on 16 vCPUs (AMD EPYC).", "VASP, r²SCAN-L single point with band energies (4 atoms, 1,024 k-points, bands at 83 k-points): 3.1 min on 4 vCPUs (AMD EPYC).", "Together these used 5.8 vCPU-hours."]}}